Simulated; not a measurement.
{"fragment": "SiCl2SiCl3", "formula": "Si2Cl5", "face": "ScSi(010)", "about": "Part of a network of reactions for the thermal atomic layer deposition of ScSi on itself. The slab was cut from the crystal at rev-vdW-DF2's lattice (a = 3.975, b = 9.870, c = 3.658 Å), and is 7.6 Å thick, with its lowest 50% of atoms held and Sc and Si outermost. In rev-vdW-DF2 it had the lowest surface energy of 26 endings of 9 low-index faces that aren't polar, each in its smallest cell, at chemical potentials midway between those of the film's equilibria with its two neighbouring solids. In rev-vdW-DF2's tests of this slab with Cl, CO and an adatom, a finer k-mesh than the energies' moved an energy of adsorption by up to 0.01 eV (0.6%), a wider cell (where the site was the same) by 0.007 eV (0.3%), and more held layers by 0.02 eV (1.1%), where the percentages are of those energies' mean size. Its low work function can bring the program's warning of density in the vacuum, but 7.5 Å more vacuum moved the energies of HN(CH₃)₂, CH₃ and Br by at most 0.001 eV (0.1% of their binding).", "method": "Plane-wave PAW DFT. rev-vdW-DF2 made the structures and vibrations, from starts that learned potentials proposed, and r²SCAN+rVV10, optB88-vdW and RPBE are single points on those structures. optB88-vdW is close kin to rev-vdW-DF2, so their agreement shows little, and RPBE has no dispersion, so it binds large fragments too weakly. A star marks what is adsorbed. Each fragment is alone in its cell on a clean face, where a film that grows is crowded and rough. Energies are electronic, with no zero-point energy unless they say so. The slab is Sc32Si32, with its lowest 32 atoms held, in a cell of 1.16 nm² by 27.5 Å, with a dipole correction. Its k-mesh is 2×2 shifted for structures and 3×3 for energies, which are extrapolated from a Gaussian smearing of 0.2 eV. Each energy had a search for lower electronic states. rev-vdW-DF2's also tested for a magnet, and the other methods have spin only where it found one. Free molecules and solids were relaxed in rev-vdW-DF2 too, in cells and meshes of their own, and each method has one cutoff for them and the slab. Atoms count as bonded within 1.22 times the sum of their covalent radii plus 0.1 Å, and hollows of different stacking aren't told apart. Wavenumbers are with the slab held still, so by the reduced mass the stretch of a bond to one of its atoms is too low, by up to about half where that atom is much the lighter.", "search": "The learned potential PET-MAD relaxed 112 starts, which were made by docking it at random sites. It then tried 96 changes to the lowest. Another learned potential relaxed 144 more starts. DFT relaxed 4 of the proposed structures.", "known_errors": ["Against 9 binding energies of H, O and small molecules on Ru, Rh and Ir, derived from measurements, the mean absolute error was 0.33 eV (29% of the mean size) in rev-vdW-DF2, 0.49 (43%) in r²SCAN+rVV10, 0.33 (29%) in optB88-vdW and 0.29 (25%) in RPBE. In rev-vdW-DF2, all of them were too strong. RPBE's error is mostly that of NH₃ and two alkanes, which it binds too weakly or not at all. In rev-vdW-DF2, 7 differences between them of over 0.2 eV (0.61 on average) were 25% off, and 100% had the right sign. So rev-vdW-DF2 missed our pass mark (0.2 eV and 25%, with differences under 50% off and 85% right in sign). Trends between faces are barely tested. No measured case had a halogen, a precursor or a large ligand, or was on Mo or a compound.", "A random 75 early fragments were searched again, about three times as hard and from another seed. In rev-vdW-DF2 that found a state over 0.1 eV lower (3% of a mean formation energy) in 6 of them, by at most 0.8 eV. The larger ones among them had had about 50 to 65 starts on PET-MAD, where later ones have 112."], "first_starts_that_became_something_else_on_PET-MAD": {"SiCl3Si* + 2 Cl*": 37, "SiClSi* + 4 Cl*": 24, "SiCl2Si* + 3 Cl*": 12, "SiCl3SiCl* + Cl*": 6, "others": 7}, "formation_energy_eV": {"reaction": "5 HCl(g) + 2 SiH4(g) → SiCl2SiCl3* + 6.5 H2(g)", "rev-vdW-DF2": -7.09, "r²SCAN+rVV10": -7.11, "optB88-vdW": -7.37, "RPBE": -4.9, "range": "2.47 eV, 37% of their mean size (0.28 eV without RPBE)", "signs": "agree"}, "in_rev-vdW-DF2": {"bonded": "Cl to 1 Sc (×3); Si to 2 Sc and 1 Si; Cl to 2 Sc", "bonds_to_the_slab_Å": {"Cl1–Sc(s)": [2.51], "Si2–Sc(s)": [2.71, 3.02], "Si2–Si(s)": [2.73], "Cl3–Sc(s)": [2.71, 2.72], "Cl6–Sc(s)": [2.62], "Cl7–Sc(s)": [2.82]}, "own_bonds_Å": {"Cl1–Si2": 2.31, "Si2–Si4": 2.4, "Si4–Cl5": 2.07, "Si4–Cl6": 2.2, "Si4–Cl7": 2.16}, "bader_charge_e": -1.64, "bader_charges_e": {"Cl1": -0.72, "Si2": 0.39, "Cl3": -0.72, "Si4": 1.65, "Cl5": -0.72, "Cl6": -0.75, "Cl7": -0.76}, "work_function_eV": {"clean": 2.93, "with_it": 4.02}, "d_band_centre_of_the_bonded_atoms_when_clean_eV": 1.38, "largest_move_of_a_slab_atom_Å": 0.27, "wavenumbers_cm-1": "26 39 58 67 82 87 106 118 136 155 159 170 185 190 193 212 259 323 381 451 512", "poses_and_their_eV_above_it_on_the_structures_mesh": [["Cl to 1 Sc (×3); Si to 2 Sc and 1 Si; Cl to 2 Sc", 0.0], ["Cl to 1 Sc (×3); Si to 1 Sc", 0.14], ["Si to 1 Sc; Cl to 1 Sc (×3)", 0.19], ["Cl to 1 Sc (×4)", 0.62]], "structure_Å": "Cl1 0.00 0.00 2.57; Si2 -1.09 1.96 2.03; Cl3 -2.14 4.56 2.18; Si4 0.56 3.34 3.08; Cl5 0.46 3.23 5.15; Cl6 2.62 2.69 2.70; Cl7 0.84 5.46 2.76; Sc(s) 0.12 0.01 0.06; Si(s) -0.09 2.77 -0.37; Sc(s) -2.84 2.86 0.17; Sc(s) -0.44 5.42 0.25; Sc(s) 2.61 2.77 0.08"}, "notes_on_the_results": {"doubts": ["It is 0.14 eV higher in rev-vdW-DF2 in the lowest pose found with no bond past the usual limit."]}, "run_times": ["a search for a fragment's poses with the learned potential PET-MAD (71 atoms): 590 s on 16 vCPUs (AMD EPYC).", "relaxations with a learned potential, and not DFT (71 atoms): 18 s on one shared H100.", "rev-vdW-DF2 relaxation of a slab, 5 runs (64 to 71 atoms): 62 to 147 s each on 16 vCPUs (AMD EPYC, Intel Xeon).", "rev-vdW-DF2 single point on a slab, with a search for lower electronic states, 3 runs (64 to 71 atoms): 44 to 894 s each on 16 vCPUs (Intel Xeon).", "r²SCAN+rVV10 single point on a slab, with a search for lower electronic states, 2 runs (64 to 71 atoms): 309 to 383 s each on 16 vCPUs (Intel Xeon).", "optB88-vdW single point on a slab, with a search for lower electronic states, 2 runs (64 to 71 atoms): 45 to 57 s each on 16 vCPUs (AMD EPYC, Intel Xeon).", "RPBE single point on a slab, with a search for lower electronic states, 2 runs (64 to 71 atoms): 24 to 38 s each on 16 vCPUs (AMD EPYC).", "rev-vdW-DF2 force constants of an adsorbate by finite differences in the DFT code, 2 runs (71 atoms): 327 to 392 s each on 16 vCPUs (AMD EPYC, Intel Xeon)."]}